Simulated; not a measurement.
{"formula": "ZrO2", "space_group": "Pca2_1", "property": "point defect", "of": {"defect": "Al on Zr's site"}, "method": {"name": "r²SCAN supercell at one k-point, searched from several starting structures in PBEsol, corrected for its size, and set against HSE06's band edges, with the energies of the states that are stable or nearly so from a larger supercell of 192 atoms", "program": "VASP 6.6.1, with our DFT code for the band edges and the permittivity, and pydefect 0.10.1 for the correction", "known_error": "Twenty-four acceptors' levels were 0.26 eV from measured ones on average, and mostly too deep; formation energies were 0.5 eV off for Schottky and Frenkel pairs, nearly all in halides, and a like calculation of neutral oxygen vacancies was 0.8 eV off; those tests had no larger supercell, with which 21 acceptors' error fell from 0.22 to 0.16 eV."}, "notes": ["Charges from +1 to −1 were calculated, in a supercell of 96 atoms whose images lie 10.6 Å apart. There, at one mean-value k-point, away from Γ, VASP relaxed 25 defect structures with PBEsol, and then, with r²SCAN, the best at each charge that the defect held. A relaxation stops, often at its first step in the second functional, once it is predicted to gain under 4 meV more in the first or 8 meV in the second, and that gain is counted. One that runs out of steps may have up to 50 meV left. The size correction (after Kumagai and Oba) uses a static permittivity of 22 to 28 by axis.", "This Al has no valence electron left to give once the defect's charge is −1, so at +1 the further holes are on the host's atoms, some of which may have formed a new bond. Only the nearest neighbours are listed, so longer bonds may be left out. HSE06 often makes so wide a gap too narrow, by a few tenths of an eV or, in the widest, by over 2 eV, so levels may lie further from one edge or both than is given, and one just inside the true gap may be missed. The edges' error also passes into the formation energies of charged states, and of those with a shallow or localised carrier.", "The remaining notes are on the crystal's structure and ground state.", "The gap in r²SCAN is typically 20 to 30% too narrow, by our tests."], "values": {"host_band_gap_eV": 5.5, "stable_charges": [1, -1], "further_charges_may_be_stable": true, "transition_levels": [{"charges": "+1/-1", "above_valence_band_eV": 1.22, "below_conduction_band_eV": 4.27}], "formation_energy_with_fermi_level_at_valence_band_top_eV": {"+1": 1.4, "0": 2.7, "-1": 3.84}, "formation_energy_with_fermi_level_in_mid_gap_eV": 1.09, "growth_for_these_energies": {"favours_the_defect": "most", "chemical_potentials_from_elements_at_0_K_eV": {"Al": -6.62, "Zr": -8.98}, "in_equilibrium_with": ["O₂ gas at 1000 K and 1 bar", "solid Al₂O₃ from the Materials Project"]}, "capture_of_a_carrier": {"charge_before": 0, "captures": "electron", "zero_phonon_line_eV": 4.36, "relaxation_energy_eV": 1.28, "mean_phonon_energy_meV": 56, "huang_rhys_factor": 22.9, "classical_barrier_to_nonradiative_capture_eV": 1.85, "emission_peak_if_radiative_eV": 3.08, "emission_width_at_300_K_eV": 0.71}}, "structure": {"cell": {"a": 5.287, "b": 5.073, "c": 5.098}, "sites": [["Zr", "4a", 0.0306, 0.2336, 0], ["O", "4a", 0.1342, 0.4323, 0.3582], ["O", "4a", 0.2294, 0.9637, 0.7512]], "relaxed_in": "r²SCAN", "starting_structure": "a calculated one from the Materials Project"}, "ground_state": {"method": "r²SCAN", "program": "our DFT code", "energy_above_hull_meV_per_atom": 17, "magnetic_order": "none"}, "notes_on_the_results": {"notes": ["Aligned by the mean electrostatic potential, HSE06's valence-band top lies 0.73 eV below r²SCAN's, and its conduction-band bottom 0.38 eV above r²SCAN's, whose gap is 4.39 eV with the supercell's settings. Unless it is said below, a deep level stays put while those edges move, so its depth changes by that edge's shift.", "With r²SCAN, VASP also relaxed the states that are stable or nearly so in a larger supercell, of 192 atoms whose images lie 14.4 Å apart, and corrected them likewise. That changed their energies by 0.00 eV at +1, +0.02 eV at 0 and +0.02 eV at −1. The results include those changes, while the structures, the relaxation that follows a capture and any other state's energy are the first cell's. Counting from the valence-band top, the first cell alone gave (+1/−1) at 1.21 eV.", "The level (+1/−1) takes more than one electron at once, but there the charge 0 lies 0.09 eV higher, so near that a negative U isn't shown.", "At a charge of −1, it has 6 O at 1.92 to 2.15 Å, where Zr had 7 O at 2.04 to 2.27 Å, and lies 0.3 Å off the site. At a charge of +1, it has 6 O at 1.83 to 2.23 Å, where Zr had 7 O at 2.04 to 2.27 Å, and lies 0.5 Å off the site, and one O atom has moved 1.0 Å off its site.", "At a charge of 0 the defect can capture an electron from the conduction-band bottom, which frees 4.36 eV. The atoms then move, by 2.2 amu^½ Å in mass-weighted distance, and give 1.28 eV to phonons, so the emission peaks at 3.08 eV. Of that relaxation, 0.32 eV is the correction for the cell's size, mostly for the ions' polarisation beyond it. The motion and its forces are only those within the cell. By the forces that set off that motion, the phonons' mean energy is 56 meV, and so the Huang–Rhys factor is 23. That makes the band 0.63 eV wide at half its height in the cold, and 0.71 eV at 300 K. The two states' parabolas cross 1.9 eV up, which is the classical barrier to capture without light. Any error in HSE06's gap passes into these energies. This capture is at the level (0/−1), 1.13 eV above the valence-band top and 4.36 eV below the conduction-band bottom. That isn't among the levels above, since the state at a charge of 0 misses being stable by 0.09 eV where it comes nearest. In that state, with one unpaired electron and 83% of the atoms' spin on two O, it has 6 O at 1.92 to 2.02 Å, where Zr had 7 O at 2.04 to 2.27 Å, and lies 0.3 Å off the site. Stiff modes rule the phonons' mean energy, so the Huang–Rhys factor is a lower bound. The electron is taken from its band's edge, though by this method it first traps itself in this crystal, by perhaps 0.28 eV, which would lower the zero-phonon line by as much. In our tests in GaN, this method's emission peaks were 0.15 to 0.9 eV too low.", "O₂ is taken as no richer than at 1000 K and 1 bar, and all else is at 0 K. With the Fermi level less than 1.66 eV below the conduction-band bottom its energy is below zero, so it would form until it had pushed the Fermi level back.", "The remaining notes are on the crystal's structure and ground state.", "The crystal lies 17 meV per atom above another structure of this formula, a measured one (COD 2300296) in space group P2_1/c."]}, "run_times": {"this_property": ["Our DFT code, r²SCAN single point (12 atoms, 72 k-points): 4 s on 4 vCPUs (AMD EPYC).", "Our DFT code, HSE06 single point with band energies (12 atoms, 36 k-points, bands at 8 k-points): 55 s on 16 vCPUs (Intel Xeon).", "Our DFT code, r²SCAN single point with band energies (12 atoms, 128 k-points, bands at 4 k-points): 6 s on 4 vCPUs (AMD EPYC).", "Our DFT code, r²SCAN DFPT Γ-point phonons, permittivity and Born charges with their ground state (12 atoms, 72 k-points, further k-points of its own for the field's response): 13 s on 16 vCPUs (AMD EPYC).", "pydefect, finite-size charge corrections, 28 runs: 2 to 3 s each on 4 vCPUs (AMD EPYC), summing to 59 s.", "Its runs, timed or not, include those on the perfect crystal, and any on an element, but not those behind its hull of competing phases."]}}